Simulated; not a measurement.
{"formula": "Mn3Fe13", "space_group": "Amm2", "property": "electric field gradients and quadrupole couplings", "method": {"name": "r²SCAN", "program": "dft", "known_error": "In our tests on 74 crystals, none a known magnet or with a U, 83 quadrupole couplings lay typically 10% from the measured ones, but small ones can be far off, and in four salts with nearly degenerate d orbitals Fe's Mössbauer splittings were mostly 1.6 to 3 times too large."}, "notes": ["The gradients are for atoms at rest. Vzz is the tensor's principal value of largest size. A coupling is the size of eQVzz/h, for the isotope's tabulated quadrupole moment Q (Stone, IAEA, INDC(NDS)-0833, 2021). A site's number counts its element's sites in the structure's order.", "The gradients are those of the magnetic state, whose order, uneven filling of the orbitals or slight distortion can give a site a gradient or an asymmetry that the structure's symmetry forbids. Where it makes a site's atoms differ, the largest is given. An NQR line leaves out the hyperfine field of that order, which would split it.", "The remaining notes are on the crystal's structure and ground state.", "r²SCAN puts the magnetic metals Cr, Fe and Co too low in energy beside many of their compounds, so one that has been made can seem unstable, most of all where that element is among its competing phases.", "r²SCAN can give a metal moments that are too large, or that the real one lacks, and can choose the wrong order."], "caution": "Some of these results are doubtful; see the notes after them.", "values": {"sites": {"Mn1": {"Vzz_1e21_V_per_m2": 0.34, "asymmetry": 1.0, "isotope": "55Mn", "quadrupole_coupling_size_MHz": 2.67, "highest_NQR_line_MHz": 0.708}, "Mn2": {"Vzz_1e21_V_per_m2": 2.12, "asymmetry": 0.16, "Vzz_axis": "along its bonds to Fe and Mn", "isotope": "55Mn", "quadrupole_coupling_size_MHz": 16.9, "highest_NQR_line_MHz": 5.06}, "Fe1": {"Vzz_1e21_V_per_m2": 4.1, "asymmetry": 0.22}, "Fe2": {"Vzz_1e21_V_per_m2": -0.83, "asymmetry": 0.36}, "Fe3": {"Vzz_1e21_V_per_m2": 0.73, "asymmetry": 0.01}, "Fe4": {"Vzz_1e21_V_per_m2": 2.24, "asymmetry": 0.93}, "Fe5": {"Vzz_1e21_V_per_m2": 5.45, "asymmetry": 0.36}, "Fe6": {"Vzz_1e21_V_per_m2": 0.69, "asymmetry": 0.64}, "Fe7": {"Vzz_1e21_V_per_m2": 2.8, "asymmetry": 0.15}}}, "structure": {"cell": {"a": 8.085, "b": 8.264, "c": 5.785}, "sites": [["Mn", "2a", 0, 0, 0], ["Mn", "4c", 0.2495, 0, 0.2528], ["Fe", "2a", 0, 0, 0.5118], ["Fe", "2b", 0.5, 0, -0.0139], ["Fe", "2b", 0.5, 0, 0.5055], ["Fe", "4c", 0.2533, 0, 0.7406], ["Fe", "4d", 0, 0.2479, 0.2558], ["Fe", "4e", 0.5, 0.2554, 0.7471], ["Fe", "8f", 0.2494, 0.2489, -0.0017]], "relaxed_in": "r²SCAN", "starting_structure": "a calculated one from the Alexandria database"}, "ground_state": {"method": "r²SCAN", "program": "dft", "energy_above_hull_meV_per_atom": 76, "magnetic_order": "ferrimagnetic"}, "notes_on_the_results": {"notes": ["At Mn1, a coarser mesh of k-points changes the gradient by 16%.", "By Löwdin's projections, Mn1's d orbitals hold 5.51 electrons, and dxy + dx²−y² − (dxz + dyz)/2 − dz² is +0.05, with z along the axis of Vzz; Mn2's d orbitals hold 5.79 electrons, and dxy + dx²−y² − (dxz + dyz)/2 − dz² is +0.05, with z along the axis of Vzz. These counts move charge from anions to cations, so they compare only between sites with like neighbours, and to about 0.03 electron. A positive imbalance makes Vzz more positive, but uneven p orbitals, which aren't counted, often outweigh it.", "At Fe1, Fe2, Fe3, Fe4, Fe5, Fe6 and Fe7, a coarser mesh of k-points may change the gradient by up to a quarter, or by 0.04 × 10²¹ V/m² where it is small.", "Where the asymmetry is near 1, Vzz's sign and axis say little.", "The remaining notes are on the crystal's structure and ground state.", "The crystal's relaxation moved far from the starting structure."]}, "run_times": {"this_property": ["r²SCAN single point with electric field gradients, 2 runs (16 atoms, spin-polarised): 2.6 min (500 k-points) and 4.1 min (968 k-points) on 16 vCPUs (AMD EPYC).", "r²SCAN single point (16 atoms, 500 k-points, spin-polarised): 2.1 min on 16 vCPUs (AMD EPYC).", "Together these used 2.4 vCPU-hours."]}}